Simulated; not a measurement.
{"formula": "Sr2Pd12Si7", "space_group": "P-6", "property": "Bader charges", "method": {"name": "r²SCAN, with Bader's analysis of the density", "program": "our DFT code", "known_error": "In our tests on over 100 crystals, our DFT code's and VASP's mean charges of an element differed by 0.01 e in the median, and by about 0.3 e at most, in perchlorates, where our DFT code's match a calculation with all the electrons."}, "notes": ["Sites are numbered by element in the order of the structure's list, and are given only where an element's atoms differ by 0.05 e or more.", "A Bader charge is not an oxidation state: in a salt it's usually smaller, and in an alloy it also counts how the atoms share the space.", "Our own script averages the atoms' charges, and gives any maximum of the density on a bond between two like atoms of a non-metal or metalloid to those atoms.", "Electrons between the atoms, as in an electride, count as an atom's unless the density has a maximum there."], "values": {"mean_charges_e": {"Sr": 1.36, "Pd": -0.53, "Si": 0.51}, "charges_of_unlike_sites_e": {"Pd1": -0.59, "Pd2": -0.65, "Pd3": -0.59, "Pd4": -0.28, "Si1": 0.81, "Si2": 0.45, "Si3": 0.48}, "mean_basin_volumes_Å3": {"Sr": 16.6, "Pd": 17.6, "Si": 13.2}}, "structure": {"cell": {"a": 10.025, "c": 3.869}, "sites": [["Sr", "1a", 0, 0, 0], ["Sr", "1d", "1/3", "2/3", 0.5], ["Pd", "3j", 0.1044, 0.3943, 0], ["Pd", "3j", 0.3972, 0.2146, 0], ["Pd", "3k", 0.0488, 0.7689, 0.5], ["Pd", "3k", 0.5351, 0.1013, 0.5], ["Si", "1e", "2/3", "1/3", 0], ["Si", "3j", 0.0664, 0.6208, 0], ["Si", "3k", 0.2682, 0.0413, 0.5]], "relaxed_in": "r²SCAN", "starting_structure": "a calculated one from the Alexandria database"}, "ground_state": {"method": "r²SCAN", "program": "our DFT code", "energy_above_hull_meV_per_atom": 12, "magnetic_order": "none"}, "run_times": {"this_property": ["Our DFT code, r²SCAN single point with Bader charges (21 atoms, 325 k-points): 31 s on 16 vCPUs (AMD EPYC)."]}}